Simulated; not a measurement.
{"formula": "SrRhGe3", "space_group": "I4mm", "property": "Raman spectrum", "method": {"name": "harmonic modes at Γ, from force constants by perturbation theory in r²SCAN", "program": "The DFT code, with our own scripts for the modes and their symmetries", "known_error": "In our tests on 8 metals, half of 23 measured Raman lines were met within 2.1%, but three were 13 to 15% off."}, "notes": ["Only a few kinds of bond are examined in naming a mode's motion, so it may also stretch others.", "The lines' areas aren't calculated.", "The k-points can move a metal's low modes far: in our tests a denser mesh raised one by half in one metal, and made a large imaginary one real in another."], "caution": "Some of these results are doubtful; see the notes after them.", "structure": {"cell": {"a": 4.454, "c": 10.135}, "sites": [["Sr", "2a", 0, 0, 0], ["Rh", "2a", 0, 0, 0.351], ["Ge", "2a", 0, 0, 0.5904], ["Ge", "4b", 0, 0.5, 0.2468]], "relaxed_in": "r²SCAN", "starting_structure": "a calculated one from the Open Quantum Materials Database"}, "values": {"lines_allowed_by_symmetry": 8, "strongest_line_cm-1": null, "strongest_line_percent_of_area": null, "strongest_line_efficiency_1e-9_per_cm_per_sr": null, "total_efficiency_1e-9_per_cm_per_sr": null, "lines": [{"frequency_cm-1": 107, "symmetry": "E", "kinetic_energy_and_motion": "Ge 46%, Rh 28%, Sr 26%"}, {"frequency_cm-1": 116, "symmetry": "E", "kinetic_energy_and_motion": "Ge 75%, Sr 18%"}, {"frequency_cm-1": 129, "symmetry": "A1", "kinetic_energy_and_motion": "Sr 69%, Ge 17%"}, {"frequency_cm-1": 150, "symmetry": "B1", "kinetic_energy_and_motion": "Ge 100%"}, {"frequency_cm-1": 150, "symmetry": "E", "kinetic_energy_and_motion": "Ge 64%, Sr 34%"}, {"frequency_cm-1": 203, "symmetry": "A1", "kinetic_energy_and_motion": "Ge 90%"}, {"frequency_cm-1": 226, "symmetry": "A1", "kinetic_energy_and_motion": "Rh 61%, Ge 39%; stretches Rh–Ge"}, {"frequency_cm-1": 235, "symmetry": "E", "kinetic_energy_and_motion": "Ge 62%, Rh 38%; stretches Rh–Ge"}], "optical_modes_by_where_symmetry_allows_them": {"Raman": "B1", "Raman and infrared": "3A1 + 4E"}}, "ground_state": {"method": "r²SCAN", "program": "dft", "energy_above_hull_meV_per_atom": 0, "magnetic_order": "none"}, "notes_on_the_results": {"notes": ["In r²SCAN the crystal has no gap, so any laser would be in resonance.", "A separate calculation of its harmonic spectrum, by frozen waves, found no imaginary mode at its own wavevectors."]}, "run_times": {"this_property": ["r²SCAN DFPT Γ-point phonons with their ground state (5 atoms, 864 k-points): 5.3 min on 16 vCPUs (AMD EPYC)."]}}